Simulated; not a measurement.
{"formula": "Zr6RhGa", "space_group": "R-3", "property": "optical response and colour of a metal", "method": {"name": "r²SCAN", "program": "dft", "known_error": "In our tests on 21 metals, its reflectance near 633 nm missed the measured one by 4 percentage points in the median, but by 19 to 28 in copper, TiN and AuAl₂, and in an earlier test by 38 in VN."}, "notes": ["The spectrum is that of independent particles, without local fields or spin–orbit coupling. The free electrons' damping isn't calculated, but taken as 0.1 eV. The transitions between bands are smeared by 0.1 eV, and their lifetimes, which would smooth peaks and dips, are left out.", "A reflectance is a flat surface's at normal incidence, and the colour is that of its mirror reflection in daylight. They and ε are means over polarisations. The film is free-standing and has that mean ε, and the sunlight is AM1.5G. The sphere is far smaller than the wavelength, and a value for a range is a mean over photon energy.", "The lowest plasmon is taken as the first energy at which ε₁ rises through zero with an ε₂ under 2, or under 5 if that zero is sharp. The strongest peak of energy loss can lie far higher. Over 8 eV ε₁ often grazes zero, so the plasmon can be many eV wide, and another zero could have counted. Its energy hasn't been tested against measurement."], "structure": {"cell": {"a": 7.942, "c": 8.982}, "sites": [["Zr", "18f", 0.0066, 0.2424, 0.2375], ["Rh", "3a", 0, 0, 0], ["Ga", "3b", 0, 0, 0.5]], "relaxed_in": "r²SCAN", "starting_structure": "a calculated one from the Alexandria database"}, "values": {"unscreened_plasma_energy_of_free_electrons_eV": 3.11, "polarisation_of_plasmon_and_onset": "none, as they are those of the mean ε", "lowest_plasmon_eV": 16.17, "interband_onset_eV": null, "reflectance_percent": {"450 nm": 57, "550 nm": 66, "633 nm": 67, "650 nm": 67}, "permittivity_at_633_nm": {"ε1": -11, "ε2": 30}, "interband_ε2": {"0.5 eV": 100, "0.75 eV": 64, "1 eV": 51, "1.25 eV": 45, "1.5 eV": 39, "2 eV": 29, "3 eV": 13, "5 eV": 8.0}, "plasmonic_quality_−ε1/ε2_at_633_nm": 0.36, "colour_CIELAB": {"L*": 85, "a*": 0, "b*": 7, "C*": 7}, "sunlight_absorbed_by_an_opaque_piece_percent": 34, "daylight_through_a_10_nm_film_percent": 19, "width_of_hyperbolic_range_eV": 0.0, "absorption_of_a_small_sphere_in_water_um2_per_um3": {"400 to 700 nm": 14, "700 to 1350 nm": 3.5}, "mean_interband_ε2_from_800_to_2500_nm": 56}, "ground_state": {"method": "r²SCAN", "program": "dft", "energy_above_hull_meV_per_atom": 88, "magnetic_order": "none"}, "notes_on_the_results": {"notes": ["With the transitions between bands, the lowest plasmon lies at 16.17 eV, where the mean ε₁ rises through zero and ε₂, with the free electrons' part, is 0.62.", "The mean ε₂ of the transitions between bands is already over 1 at 0.3 eV, the lowest energy that is looked at, so no onset is given. A clear window, in which it stays under 1 just above the plasmon, is looked for only where the plasmon lies under 5 eV.", "The absorption of a small sphere of it in water has no strong, clear peak between 0.5 and 5 eV, but rises to 65 μm² per μm³ by 5 eV. The sphere's plasmon needs ε₁ near −3.5 and a small ε₂.", "From 0.95 eV to 1.04 eV, ε₁ is negative for one polarisation and positive for another. But to count as hyperbolic it has to be larger in size than ε₂ in both, and no such range is 0.05 eV wide. Within that stretch it comes nearest at 1.00 eV, where ε is −6.1 + 52i across c and 1.0 + 54i along c."]}, "run_times": {"this_property": ["r²SCAN single point with independent-particle optics (8 atoms, 432 k-points, 136 bands, k·p interpolation between the k-points): 2.4 min on 4 vCPUs (Intel Xeon)."]}}